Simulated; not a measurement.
{"formula": "Sc3TaFe8", "space_group": "P3m1", "property": "Bader charges", "method": {"name": "r²SCAN, with Bader's analysis of the density", "program": "our DFT code", "known_error": "In our tests on over 100 crystals, our DFT code's and VASP's mean charges of an element differed by 0.01 e in the median, and by about 0.3 e at most, in perchlorates, where our DFT code's match a calculation with all the electrons."}, "notes": ["Sites are numbered by element in the order of the structure's list, and are given only where an element's atoms differ by 0.05 e or more.", "A Bader charge is not an oxidation state: in a salt it's usually smaller, and in an alloy it also counts how the atoms share the space.", "Our own script averages the atoms' charges, and gives any maximum of the density on a bond between two like atoms of a non-metal or metalloid to those atoms.", "Electrons between the atoms, as in an electride, count as an atom's unless the density has a maximum there.", "The values leave out spin–orbit coupling.", "The remaining notes are on the crystal's structure and ground state.", "r²SCAN puts the magnetic metals Cr, Fe and Co too low in energy beside many of their compounds, so one that has been made can seem unstable, most of all where that element is among its competing phases.", "The magnetic orders were compared without spin–orbit coupling, which is strong on Ta, and can change which is lowest.", "r²SCAN can give a metal moments that are too large, or that the real one lacks, and can choose the wrong order."], "structure": {"cell": {"a": 4.951, "c": 8.08}, "sites": [["Sc", "1a", 0, 0, 0], ["Sc", "1a", 0, 0, 0.3754], ["Sc", "1b", "1/3", "2/3", 0.5001], ["Ta", "1b", "1/3", "2/3", 0.8747], ["Fe", "1c", "2/3", "1/3", 0.4361], ["Fe", "1c", "2/3", "1/3", 0.9375], ["Fe", "3d", 0.4989, 0.5011, 0.1825], ["Fe", "3d", 0.8344, 0.1656, 0.6914]], "relaxed_in": "r²SCAN", "starting_structure": "a calculated one, made by putting other elements into a structure from the Materials Project or the Crystallography Open Database and relaxing it with the learned potential PET-OMat"}, "values": {"mean_charges_e": {"Sc": 1.44, "Ta": 0.62, "Fe": -0.62}, "charges_of_unlike_sites_e": {"Sc1": 1.47, "Sc2": 1.42, "Sc3": 1.44, "Fe1": -0.72, "Fe2": -0.5, "Fe3": -0.64, "Fe4": -0.6}, "mean_basin_volumes_Å3": {"Sc": 10.8, "Ta": 17.6, "Fe": 15.2}}, "ground_state": {"method": "r²SCAN", "program": "our DFT code", "energy_above_hull_meV_per_atom": 18, "magnetic_order": "ferrimagnetic"}, "notes_on_the_results": {"notes": ["The remaining notes are on the crystal's structure and ground state.", "The crystal lies 18 meV per atom above another structure of this formula, one from Alexandria in space group R3m."]}, "run_times": {"this_property": ["Our DFT code, r²SCAN single point with Bader charges (12 atoms, 600 k-points, spin-polarised): 84 s on 16 vCPUs (Intel Xeon)."]}}